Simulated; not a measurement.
{"step": "BN* → B* + N*", "face": "Rh(211)", "about": "Part of a survey of atoms and small clusters of C, B, Si and P, some with N or O, which a precursor or co-reactant might leave in the thermal atomic layer deposition of Rh on itself. The slab was cut from the crystal at rev-vdW-DF2's lattice (a = 3.811 Å), and is 8.4 Å thick, with its lowest 50% of atoms held. It has (111) terraces three atoms wide, between (100) steps. In rev-vdW-DF2's tests of this slab with Cl, CO and an adatom, a finer k-mesh than the energies' moved an energy of adsorption by up to 0.02 eV (1.3%), a wider cell (where the site was the same) by 0.006 eV (0.4%), and more held layers by 0.03 eV (1.7%), where the percentages are of those energies' mean size. The clean slab has no moment in rev-vdW-DF2, but r²SCAN+rVV10 has a magnetic state that is 2 meV an atom lower, which isn't used.", "method": "Plane-wave PAW DFT in our DFT code. rev-vdW-DF2 made the structures and vibrations, from starts that learned potentials proposed, and r²SCAN+rVV10, optB88-vdW and RPBE are single points on those structures. optB88-vdW is close kin to rev-vdW-DF2, so their agreement shows little, and RPBE has no dispersion, so it binds large fragments too weakly. A star marks what is adsorbed. Each fragment is alone in its cell on a clean face, where a film that grows is crowded and rough. Energies are electronic, with no zero-point energy unless they say so. The slab is Rh72, with its lowest 36 atoms held, in a cell of 1.07 nm² by 22.5 Å, with a dipole correction. Its k-mesh is 2×2 shifted for structures and 3×3 for energies, which are extrapolated from a Gaussian smearing of 0.2 eV. Each energy had a search for lower electronic states. rev-vdW-DF2's also tested for a magnet, and the other methods have spin only where it found one. Wavenumbers are with the slab held still, so by the reduced mass the stretch of a bond to one of its atoms is too low, by up to about half where that atom is much the lighter. Reactants and products are each at their lowest found, and apart, from runs that aren't among those timed here. Atoms count as bonded within 1.22 times the sum of their covalent radii plus 0.1 Å, and hollows of different stacking aren't told apart.", "search": "The learned potential PET-MAD began 18 scans and 40 guesses with the bonds half made, and refined the lowest, which it also tried at 24 other places. Another learned potential climbed from 32 copies of the lowest tops. DFT tried 4 of the lowest paths, and a lower one may exist. Moves between sites and conformers are taken to be faster than the step. One calculator jumped between all these structures, which is the likely cause of any warning on its trajectory's energy.", "known_errors": ["Against 15 barriers of small molecules on Ru, Rh, Ir and NiAl, derived from measurements (three are those of functionals that match molecular beams, one of them RPBE), the mean absolute error was 0.41 eV (46% of the mean size) in rev-vdW-DF2, 0.50 (55%) in r²SCAN+rVV10, 0.35 (39%) in optB88-vdW and 0.16 (18%) in RPBE. On average rev-vdW-DF2 put the 7 from the gas 0.56 eV (77%) too low, the 5 splittings on the surface 0.29 eV (31%) too low and the 3 recombinations 0.28 eV (22%) too high. In rev-vdW-DF2, 29 differences between them of over 0.2 eV (0.87 on average) were 58% off, and 86% had the right sign. So rev-vdW-DF2 missed our pass mark (0.2 eV and 25%, with differences under 50% off and 85% right in sign). RPBE met it. Trends between faces are barely tested. No measured case had a halogen, a precursor or a large ligand, or was on Mo or a silicide.", "No measured case had B, Si, P, a bare cluster or a C–C scission, and the error in an energy of formation grows with each atom.", "A random 162 steps were searched again on PET-MAD alone, about three times as hard and from another seed. In rev-vdW-DF2 its top was over 0.1 eV lower (about 14% of a typical barrier) in 24, and that much higher in 11. Only 10 of the lower ones were converged saddles that lead to the products, and those were at most 0.5 eV lower.", "As a test of the program alone, VASP made r²SCAN+rVV10 single points on the same structures for 1099 steps of smaller fragments without spin. Its barriers differed from our DFT code's by a mean 0.004 eV (0.6% of their mean size), and by at most 0.03."], "outcome": "The top is a saddle that was converged on DFT's forces, with a negative curvature along its mode. DFT relaxations from its two sides gave the structures before and after it. Those could stop at 0.05 eV/Å, so either may be a shelf and no true minimum.", "top_above_the_reactants_eV": {"rev-vdW-DF2": 1.2, "r²SCAN+rVV10": 1.22, "optB88-vdW": 1.28, "RPBE": 1.09, "range": "0.19 eV, 16% of their mean size (0.08 eV without RPBE)"}, "reaction_energy_eV": {"rev-vdW-DF2": 0.01, "r²SCAN+rVV10": -0.14, "optB88-vdW": 0.11, "RPBE": 0.03, "range": "0.25 eV, of values near zero (0.25 eV without RPBE)", "signs": "differ"}, "rates": {"about": "By transition-state theory, at kT/h over the highest in free energy of the top and the two sides, with no tunnelling, diffusion or count of equivalent paths. Where two fragments meet, a constant is per site, and is to be multiplied by both coverages. The adsorbate's atoms vibrate harmonically on a rigid slab, with imaginary modes and those under 50 cm⁻¹ raised to that, which understates the entropy of what is loosely bound.", "°C": [200, 300, 400], "forward": {"rev-vdW-DF2_zero_point_change_to_the_top_eV": -0.03, "rev-vdW-DF2_prefactor_over_the_top_at_300_°C_per_s": "4.9e+12", "log10_rate_constant_per_s": {"rev-vdW-DF2": [0.1, 2.3, 3.9], "r²SCAN+rVV10": [-0.1, 2.2, 3.8], "optB88-vdW": [-0.7, 1.7, 3.3], "RPBE": [1.3, 3.3, 4.7], "range": [2.0, 1.6, 1.4], "range_without_RPBE": [0.8, 0.6, 0.6]}}, "backward": {"rev-vdW-DF2_zero_point_change_to_the_top_eV": -0.02, "rev-vdW-DF2_prefactor_over_the_top_at_300_°C_per_s": "7.3e+12", "log10_rate_constant_per_s": {"rev-vdW-DF2": [0.3, 2.6, 4.1], "r²SCAN+rVV10": [-1.5, 1.1, 2.8], "optB88-vdW": [0.6, 2.8, 4.3], "RPBE": [1.7, 3.7, 5.1], "range": [3.2, 2.6, 2.3], "range_without_RPBE": [2.1, 1.7, 1.5]}}}, "in_rev-vdW-DF2": {"apart": {"BN*": "B to 3 Rh; N to 2 Rh", "B*": "B to 5 Rh", "N*": "N to 3 Rh"}, "along_the_path": {"before": {"eV_against_the_top_on_the_structures_mesh": -1.22, "parting_B1–N2_Å": 1.41, "bonded": "B to 3 Rh; N to 2 Rh"}, "top": {"eV_against_the_top_on_the_structures_mesh": 0.0, "parting_B1–N2_Å": 2.08, "bonded": "B to 5 Rh; N to 2 Rh"}, "after": {"eV_against_the_top_on_the_structures_mesh": -0.97, "parting_B1–N2_Å": 2.85, "bonded": "B to 5 Rh; N to 3 Rh"}}, "at_the_top": {"bonds_to_the_slab_Å": {"B1–Rh(s)": [2.01, 2.01, 2.09, 2.09, 2.17], "N2–Rh(s)": [1.83, 1.83]}, "bader_charge_e": -0.27, "bader_charges_e": {"B1": 0.35, "N2": -0.62}, "work_function_eV": {"clean": 5.15, "with_it": 5.38}, "d_band_centre_of_the_bonded_atoms_when_clean_eV": -1.84, "largest_move_of_a_slab_atom_Å": 0.3, "wavenumbers_cm-1": "109i 289 535 538 597 616", "structure_Å": "B1 0.00 0.00 -0.45; N2 -0.68 -0.83 1.34; Rh(s) -0.78 -0.95 -2.24; Rh(s) 1.78 -0.08 -1.38; Rh(s) -0.43 1.73 -1.38; Rh(s) -1.96 -0.08 0.27; Rh(s) 0.31 -1.94 0.27"}}, "run_times": ["a search for a fragment's poses with the learned potential PET-MAD (74 atoms): 153 s on 16 vCPUs (AMD EPYC).", "a search for a step's saddles with the learned potential PET-MAD (74 atoms): 670 s on 16 vCPUs (AMD EPYC).", "rev-vdW-DF2 search for a saddle and its ends in our DFT code, with the learned potential PET-MAD choosing the steps, 2 runs (74 atoms): 358 to 1,480 s each on 16 vCPUs (AMD EPYC).", "rev-vdW-DF2 relaxation of a slab in our DFT code (72 atoms): 34 s on 16 vCPUs (AMD EPYC).", "rev-vdW-DF2 single point on a slab in our DFT code, with a search for lower electronic states, 3 runs (72 to 74 atoms): 15 to 585 s each on 16 vCPUs (AMD EPYC, Intel Xeon).", "r²SCAN+rVV10 single point on a slab in our DFT code, with a search for lower electronic states, 2 runs (72 to 74 atoms): 139 to 228 s each on 16 vCPUs (AMD EPYC, Intel Xeon).", "optB88-vdW single point on a slab in our DFT code, with a search for lower electronic states, 2 runs (72 to 74 atoms): 33 to 55 s each on 16 vCPUs (AMD EPYC).", "RPBE single point on a slab in our DFT code, with a search for lower electronic states, 2 runs (72 to 74 atoms): 38 to 57 s each on 16 vCPUs (AMD EPYC).", "searches for saddles and their ends with a learned potential, and not DFT (74 atoms): 19 s on one shared H100.", "rev-vdW-DF2 force constants of an adsorbate by finite differences in our DFT code (74 atoms): 332 s on 16 vCPUs (Intel Xeon)."]}